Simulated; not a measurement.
{"material": "amorphous Si₈₁La₁₉ oxide", "family": "silicate glasses and oxynitrides", "design": {"base": "Si", "second": "La", "second_percent": 19, "third": null, "third_percent": 0, "fourth": null, "fourth_percent": 0, "nitrogen": 0}, "nominal_atomic_percent": {"La": 6.54, "O": 65.58, "Si": 27.88}, "method": "The learned potential PET-MAD-S 1.6 cooled 6 melts of about 99 atoms (starting temperature 3800 to 4400 K) at 84 to 97 K/ps, with its pressure corrected to DFT's, to 45% of their starting temperature, and then to 300 K in a few ps. r²SCAN+rVV10 then relaxed each glass's atoms and volume at 0 K. Springs kept the hot anions from pairing. So fast a quench leaves more disorder than a real glass has, and the composition may really crystallise or unmix. VASP then calculated the cells in r²SCAN+rVV10 at one k-point, without spin. A cell counts as relaxed if no force is over 0.15 eV/Å. A learned potential proposes how the ions follow a strain or a field, and directions in which it slides are pinned. That can leave one cell's modulus a fifth too high. The moduli are Voigt's averages, an upper bound. Neighbours are counted within 1.32 times the cation's usual distance to its three nearest anions, and their means are over the cations. The mean bond length averages each kind of bond's median. The formation energy is from the elements' crystals and molecules, whose runs had their own cutoff and k-meshes, with no correction. ε∞ and the Born charges are plain r²SCAN's. The spectrum is VASP's r²SCAN+U, with a U of 3 eV on La's 4f shell, in Dudarev's form. It is of independent electrons on a 2×2×2 mesh, with the empty bands raised by HSE06's shift from r²SCAN+U's levels. Tauc's line is fitted where α is 30,000 to 200,000 per cm, and no gap is given where it ends well below the cells' lowest transitions. The index is at 633 nm, from ε∞ in a finite field, with that spectrum's dispersion.", "check_against_measurements": {"summary": "Against measurements on dense films and bulk glasses of oxides and oxynitrides, this method's mean error, and its root-mean-square error in a change, were: density 1% low and 5% (45 cases); Young's modulus 18% low and 21% (29 cases); index 1% high and 3% (34 cases); dielectric constant κ 3% low and 37% (76 cases); Tauc gap 13% low and 23% (31 cases, and 1 with no value). Over amorphous materials of all sorts, they were 1% high and 2% for 50 bond lengths, and 1% high and 13% for 53 coordination numbers. No formation energy or thermal conductivity was compared. Those cases had no U on La, so the Tauc gap and the index with it haven't been compared with measurements.", "properties": {"density": {"bar": "met", "least_change_taken_as_resolved": "12%"}, "Young's modulus": {"bar": "missed, with an error in a change of 21% (23% among films), against a bar of 11% and 64% for predicting no change", "least_change_taken_as_resolved": "26%"}, "refractive index": {"bar": "missed, with an error in a change of 4.1% among films, against a bar of 3.5% and 19% for predicting no change", "least_change_taken_as_resolved": "7%"}, "dielectric constant κ": {"bar": "missed, with an error in a change of 37% (45% among films), against a bar of 15% and 90% for predicting no change", "least_change_taken_as_resolved": "57%"}, "Tauc gap": {"bar": "missed, with an error in a change of 23%, against a bar of 9% and 39% for predicting no change", "least_change_taken_as_resolved": "26%"}, "mean bond length": {"bar": "missed, with an error in a change of 2.7% among films, against a bar of 2% and 22% for predicting no change", "least_change_taken_as_resolved": "4%"}, "mean coordination number": {"bar": "missed, with an error in a change of 13% (15% among films), against a bar of 10% and 69% for predicting no change", "least_change_taken_as_resolved": "17%"}}}, "density_g_per_cm3": {"mean": 3.137, "standard_error": 0.053, "cells": 6}, "youngs_modulus_gpa": {"mean": 65.886, "standard_error": 4.285, "cells": 6}, "refractive_index": {"mean": 1.606, "standard_error": 0.01, "cells": 4}, "static_dielectric_constant": {"mean": 6.957, "standard_error": 0.574, "cells": 4}, "tauc_gap_ev": {"mean": 6.583, "standard_error": 0.121, "cells": 4}, "mean_coordination": {"mean": 4.515, "standard_error": 0.048, "cells": 6}, "mean_bond_length_angstrom": {"mean": 1.874, "standard_error": 0.017, "cells": 6}, "formation_energy_ev_per_atom": {"mean": -3.113, "standard_error": 0.007, "cells": 6}, "reuss_lower_bound_on_youngs_modulus_gpa": 59.248, "neighbours": {"La": {"O": {"number": 6.711, "median_distance_angstrom": 2.526}}, "O": {"La": {"number": 0.656, "median_distance_angstrom": 2.526}, "Si": {"number": 1.712, "median_distance_angstrom": 1.624}}, "Si": {"O": {"number": 4.012, "median_distance_angstrom": 1.624}}}, "spectrum": {"note": "Near and below the gap it includes the defect states that so fast a quench leaves.", "photon_energy_ev": [5.6, 6.1, 6.6, 7.1, 7.6, 8.1, 8.6, 9.1, 9.6], "epsilon_2": [0.002, 0.007, 0.034, 0.123, 0.397, 0.721, 1.253, 1.593, 1.782]}, "notes_on_the_results": {"remarks": ["HSE06's highest filled and lowest empty levels at Γ, which may be a defect's, lie 6.29, 6.00, 5.83, 5.53 eV apart in the cells. It puts the six levels on each side of the gap 1.20 eV further apart, on average, than r²SCAN+U does.", "Tauc's line is fitted to the cells' mean r²SCAN+U spectrum of independent electrons, raised by that much, where α is 30,000 to 200,000 cm⁻¹. α first reaches 10,000 cm⁻¹ at 6.80 eV and 100,000 cm⁻¹ at 7.85 eV.", "The cells' own indices are 1.582, 1.616, 1.627, 1.600, and those cells' mean density is 3.194 g/cm³."]}, "run_times": ["melt and quench on the learned potential PET-MAD-S 1.6 (with VASP's single points, to correct its pressure), 6 runs (96 to 104 atoms): 3,174 to 5,737 s each on 4 vCPUs (AMD EPYC, Intel Xeon).", "r²SCAN+rVV10 relaxation in VASP, 6 runs (96 to 104 atoms): 253 to 920 s each on 16 vCPUs (AMD EPYC).", "r²SCAN response to a field in VASP, 4 runs (96 to 104 atoms): 1,295 to 2,227 s each on 16 vCPUs (AMD EPYC).", "r²SCAN response to a field in VASP (again, by damped steps, as the Born charges had missed their sum rule), 2 runs (99 atoms): 2,414 to 3,061 s each on 16 vCPUs (AMD EPYC).", "r²SCAN+rVV10 force constants in VASP, 4 runs (96 to 104 atoms): 592 to 886 s each on 16 vCPUs (AMD EPYC).", "r²SCAN+rVV10 elastic constants in VASP, 6 runs (96 to 104 atoms): 725 to 1,534 s each on 16 vCPUs (AMD EPYC, Intel Xeon).", "HSE06 levels in VASP, 4 runs (96 to 104 atoms): 158 to 246 s each on 16 vCPUs (AMD EPYC, Intel Xeon).", "r²SCAN+U levels in VASP, 4 runs (96 to 104 atoms): 137 to 194 s each on 4 vCPUs (AMD EPYC, Intel Xeon).", "r²SCAN+U optical spectrum in VASP, 4 runs (96 to 104 atoms): 631 to 815 s each on 16 vCPUs (AMD EPYC)."]}